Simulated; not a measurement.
{"formula": "AgCdInSe3", "space_group": "Cm", "property": "Seebeck coefficient against doping and temperature", "of": {"carriers": "electrons"}, "method": {"name": "Boltzmann equation at a constant relaxation time, on r²SCAN's bands with spin–orbit coupling and without rVV10", "program": "The DFT code and BoltzTraP2 26.3.1", "known_error": "In our tests on 18 doped crystals with gaps under 1 eV in r²SCAN, it missed 76 measured coefficients by 24 μV/K in the median, and nine in ten by under 100."}, "notes": ["BoltzTraP2 interpolated the bands from 449 k-points that symmetry leaves distinct, and misses further points near the edges by about 1 meV.", "The undoped values hang on the gap, and the coefficient above all on the assumption that electrons and holes have the same relaxation time. At 300 K they hold only for a perfect crystal, since a real one's defects can outnumber so few carriers.", "Each mass is that of one parabolic band with as many electrons and the same conductivity or Seebeck coefficient. Those are of the electrons alone, and count the undoped crystal's own among them.", "The values without an axis are for grains of all orientations side by side. In so low a symmetry the axes are the conductivity's principal ones, which are found anew at each doping and temperature.", "While one sign of carrier conducts, the coefficient depends on how the relaxation time changes with energy, and not on its length. The second set of values has scattering in proportion to the density of states, which in doped crystals missed measurements by more, nearly always falling short, and sometimes had the wrong sign.", "Doping only moves the Fermi level in the static crystal's bands, which is crude at 10²¹ per cm³. Phonon drag and polarons are left out, and whether the crystal can be so doped or so heated isn't calculated.", "The remaining notes are on the crystal's structure and ground state.", "r²SCAN+rVV10 puts Cu's and Ag's filled d levels too high, so such a compound's gap is typically 0.6 to 1.1 eV too narrow, and can close."], "caution": "Some of these results are doubtful; see the notes after them.", "values": {"net_doping_per_cm3": [1e+18, 1e+19, 1e+20, 1e+21], "seebeck_coefficient_microvolt_per_K": {"300 K": [-160, -56, null, null], "600 K": [-130, -106, null, null], "900 K": [-91, -118, null, null]}, "seebeck_coefficient_with_scattering_by_density_of_states_microvolt_per_K": {"300 K": [-102, -15, null, null], "600 K": [-120, -42, null, null], "900 K": [-95, -63, null, null]}, "seebeck_coefficient_by_axis_microvolt_per_K": {"best conducting": {"300 K": [-154, -52, null, null], "600 K": [-64, -99, null, null], "900 K": [-8, -85, null, null]}, "second": {"300 K": [-165, -58, null, null], "600 K": [-168, -110, null, null], "900 K": [-141, -135, null, null]}, "third": {"300 K": [-165, -57, null, null], "600 K": [-197, -110, null, null], "900 K": [-178, -144, null, null]}}, "conductivity_over_relaxation_time_1e18_per_ohm_m_s": {"300 K": [0.35, 2.4, null, null], "600 K": [0.7, 2.3, null, null], "900 K": [1.7, 2.6, null, null]}, "conductivity_over_relaxation_time_by_axis_1e18_per_ohm_m_s": {"best conducting": {"300 K": [0.44, 2.8, null, null], "600 K": [0.92, 2.7, null, null], "900 K": [2.3, 3.1, null, null]}, "second": {"300 K": [0.31, 2.3, null, null], "600 K": [0.61, 2.2, null, null], "900 K": [1.5, 2.4, null, null]}, "third": {"300 K": [0.3, 2.2, null, null], "600 K": [0.56, 2.1, null, null], "900 K": [1.3, 2.2, null, null]}}, "undoped_seebeck_coefficient_microvolt_per_K": {"300 K": -210, "600 K": -109, "900 K": -84}, "undoped_seebeck_coefficient_with_scattering_by_density_of_states_microvolt_per_K": {"300 K": -278, "600 K": -136, "900 K": -99}, "undoped_seebeck_coefficient_by_axis_microvolt_per_K": {"best conducting": {"300 K": -102, "600 K": -18, "900 K": 6}, "second": {"300 K": -283, "600 K": -166, "900 K": -139}, "third": {"300 K": -346, "600 K": -213, "900 K": -181}}, "undoped_conductivity_over_relaxation_time_1e18_per_ohm_m_s": {"300 K": 0.041, "600 K": 0.59, "900 K": 1.6}, "undoped_conductivity_over_relaxation_time_by_axis_1e18_per_ohm_m_s": {"best conducting": {"300 K": 0.059, "600 K": 0.82, "900 K": 2.2}, "second": {"300 K": 0.033, "600 K": 0.5, "900 K": 1.4}, "third": {"300 K": 0.03, "600 K": 0.45, "900 K": 1.3}}, "undoped_carriers_of_each_sign_per_cm3": {"300 K": 9.4e+16, "600 K": 1.8e+18, "900 K": 6.5e+18}, "fermi_level_above_the_conduction_band_bottom_eV": {"300 K": [0.04, 0.19, null, null], "600 K": [0.04, 0.17, null, null], "900 K": [0.1, 0.16, null, null]}, "conductivity_mass_in_electron_masses": {"300 K": [0.081, 0.12, null, null], "600 K": [0.1, 0.12, null, null], "900 K": [0.13, 0.14, null, null]}, "seebeck_mass_in_electron_masses": {"300 K": [0.068, 0.087, null, null], "600 K": [0.08, 0.092, null, null], "900 K": [0.096, 0.1, null, null]}, "highest_power_factor_over_relaxation_time_1e10_W_per_m_K2_s": {"300 K": 0.93, "600 K": 2.6, "900 K": 4.9}, "doping_at_that_power_factor_per_cm3": {"300 K": 2e+18, "600 K": 1e+19, "900 K": 4e+19}, "seebeck_coefficient_at_that_power_factor_microvolt_per_K": {"300 K": -130, "600 K": -100, "900 K": -87}, "with_a_coefficient_of_at_least_100_microvolt_per_K": {"highest_power_factor_over_relaxation_time_1e10_W_per_m_K2_s": {"900 K": 4.8}, "doping_at_that_power_factor_per_cm3": {"900 K": 3e+19}, "seebeck_coefficient_at_that_power_factor_microvolt_per_K": {"900 K": -101}}, "gap_of_these_bands_eV": 0.2}, "structure": {"cell": {"a": 14.222, "b": 4.262, "c": 6.125, "beta": 115.62}, "sites": [["Ag", "2a", 0, 0, 0], ["Cd", "2a", 0.3344, 0, 0.3319], ["In", "2a", 0.6626, 0, 0.6458], ["Se", "2a", 0.1652, 0, 0.9042], ["Se", "2a", 0.4988, 0, 0.2459], ["Se", "2a", 0.831, 0, 0.5826]], "relaxed_in": "r²SCAN+rVV10", "starting_structure": "a calculated one, made by putting other elements into a structure from the Materials Project or the Crystallography Open Database and relaxing it with the learned potential PET-OMat"}, "ground_state": {"method": "r²SCAN+rVV10", "program": "dft", "energy_above_hull_meV_per_atom": 14, "magnetic_order": "none"}, "notes_on_the_results": {"notes": ["The undoped crystal's own electrons and holes change the coefficient by 10 μV/K or more up to 10¹⁸ per cm³ at 600 K and up to 10¹⁹ at 900 K, and the second set's often at heavier doping and lower temperature too. Those values hang on the gap, and on giving electrons and holes the same relaxation time. r²SCAN usually makes a gap too narrow. HSE06 gives these bands a gap of 0.71 eV.", "The bands have a gap of 0.20 eV, against a gap of 0.22 eV without spin–orbit coupling.", "Within 0.3 eV of their bottom, the conduction bands have minima at Γ (one valley).", "A null Seebeck coefficient at one doping is where the Fermi level would lie over 0.5 eV beyond the gap, which wasn't calculated.", "The highest power factor is sought among the dopings of 10¹⁷ to 10²¹ per cm³ that give the coefficient the carriers' own sign, and leave the Fermi level within 0.5 eV of the gap. At 900 K its coefficient is under 100 μV/K in size, so the carriers' own conduction of heat would leave a poor thermoelectric."]}, "run_times": {"this_property": ["r²SCAN single point, 2 runs (6 atoms): 9 s (60 k-points) and 12 s (243 k-points) on 4 vCPUs.", "r²SCAN single point with band energies, 3 runs (6 atoms, 135 k-points): from 10 s (bands at 5 k-points) to 32 s (bands at 205 k-points) on 4 vCPUs, summing to 61 s.", "r²SCAN+SOC single point with band energies, 2 runs (6 atoms, 120 k-points): 3 s (bands at 70 k-points) and 4 s (bands at 225 k-points) on one H100 GPU.", "r²SCAN+SOC single point with band energies, 2 runs (6 atoms, 120 k-points): 19 s (bands at 37 k-points) and 44 s (bands at 145 k-points) on 16 vCPUs (AMD EPYC).", "BoltzTraP2, band interpolation and Boltzmann transport (6 atoms, 8 bands, 449 irreducible k-points): 34 s on 4 vCPUs (Intel Xeon).", "BoltzTraP2, band interpolation and search for valleys (6 atoms, 8 bands, 449 irreducible k-points): 33 s on 4 vCPUs (Intel Xeon).", "Together these used 27 vCPU-minutes and 8 s of an H100."]}}